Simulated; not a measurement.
{"formula": "BaZrAs", "space_group": "P4/nmm", "property": "electric field gradients and quadrupole couplings", "method": {"name": "r²SCAN+rVV10", "program": "dft", "known_error": "These runs use the DFT code's usual PAW data, as the ground state did."}, "notes": ["The gradients are for atoms at rest. Vzz is the tensor's principal value of largest size. A coupling is the size of eQVzz/h, for the isotope's tabulated quadrupole moment Q (Stone, IAEA, INDC(NDS)-0833, 2021).", "The gradients are those of the magnetic state, whose order, uneven filling of the orbitals or slight distortion can give a site a gradient or an asymmetry that the structure's symmetry forbids. Where it makes a site's atoms differ, the largest is given. An NQR line leaves out the hyperfine field of that order, which would split it."], "caution": "Some of these results are doubtful; see the notes after them.", "structure": {"origin_choice": 2, "cell": {"a": 4.274, "c": 10.691}, "sites": [["Ba", "2c", 0.25, 0.25, 0.3059], ["Zr", "2a", 0.75, 0.25, 0], ["As", "2c", 0.25, 0.25, 0.8284]], "relaxed_in": "r²SCAN+rVV10", "starting_structure": "a calculated one from the Alexandria database"}, "values": {"sites": {"Ba": {"Vzz_1e21_V_per_m2": -4.65, "asymmetry": 0.02, "isotope": "137Ba", "quadrupole_coupling_size_MHz": 26.5, "highest_NQR_line_MHz": 13.3}, "Zr": {"Vzz_1e21_V_per_m2": 1.85, "asymmetry": 0.03, "isotope": "91Zr", "quadrupole_coupling_size_MHz": 7.88, "highest_NQR_line_MHz": 2.36}, "As": {"Vzz_1e21_V_per_m2": 2.5, "asymmetry": 0.09, "Vzz_axis": "along c", "isotope": "75As", "quadrupole_coupling_size_MHz": 18.8, "highest_NQR_line_MHz": 9.4}}}, "ground_state": {"method": "r²SCAN+rVV10", "program": "dft", "energy_above_hull_meV_per_atom": 117, "magnetic_order": "antiferromagnetic", "kind_of_order_is_decided_in_this_method": false}, "notes_on_the_results": {"notes": ["By Löwdin's projections in the DFT code, As's p orbital along the axis of Vzz holds 1.31 electrons, and the two across it 1.31 each on average. These counts move charge from anions to cations, so they compare only between sites with like neighbours, and to about 0.03 electron. In our tests an imbalance of under 0.2 electron followed the gradient poorly.", "At Ba and Zr, a coarser mesh of k-points may change the gradient by up to a quarter, or by 0.04 × 10²¹ V/m² where it is small.", "The remaining notes are on the crystal's structure and ground state.", "The magnetic order is undecided, since the lowest states are too close to rank with confidence. DFT often gives a metal weak moments that the real one lacks, so this one's may not be real."]}, "run_times": {"this_property": ["r²SCAN+rVV10 single point with electric field gradients (12 atoms, 480 k-points, spin-polarised): 6.8 min on 16 vCPUs (Intel Xeon).", "r²SCAN+rVV10 single point with electric field gradients on a coarser k-mesh as a check (12 atoms, 216 k-points, spin-polarised): 77 s on 16 vCPUs (Intel Xeon).", "r²SCAN+rVV10 single point, 2 runs (12 atoms, 216 k-points, spin-polarised): 59 to 70 s each on 16 vCPUs (AMD EPYC).", "Together these used 2.7 vCPU-hours."]}}